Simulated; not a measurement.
{"formula": "LaNb2Co9", "space_group": "R-3m", "property": "magnetic ground state among collinear orders", "method": {"name": "r²SCAN", "program": "dft", "known_error": "On metals of V to Ni other than oxides and halides in our tests, it told rightly whether a magnet has a net moment or is an antiferromagnet in 82 of 96, made strong magnets' net moments 14% too large on average, and gave moments to 13 of 22 that have no magnetic order. Its competing phases and elements may have used any of our builds. Put on one zero, their energies agreed within 0.13 meV per atom in nine of ten, but about one magnetic run in fifty ended in another state."}, "notes": ["The moments are spins alone, and a site's is that within a sphere whose radius is about 0.4 of its atom's shortest bond.", "A label such as Co1 counts that element's sites, in the structure's order.", "Moments that are too large can reverse the polarisation's sign, as they do in iron.", "r²SCAN puts the magnetic metals Cr, Fe and Co too low in energy beside many of their compounds, so one that has been made can seem unstable, most of all where that element is among its competing phases.", "In our tests r²SCAN made most magnetic metals' net moments too large, a few by over half. A weak moment can be several times too large, and even a large one may not be real."], "caution": "Some of these results are doubtful; see the notes after them.", "structure": {"cell": {"a": 4.892, "c": 23.665}, "sites": [["La", "3a", 0, 0, 0], ["Nb", "6c", 0, 0, 0.1464], ["Co", "3b", 0, 0, 0.5], ["Co", "6c", 0, 0, 0.3314], ["Co", "18h", 0.1653, 0.8347, 0.2468]], "relaxed_in": "r²SCAN", "starting_structure": "a guess, made by putting other elements into a known structure and scaling its cell"}, "values": {"magnetic_order": "ferromagnetic", "kind_of_order_is_decided_in_this_method": true, "net_moment_μB_per_formula_unit": 14.07, "magnetisation_T": 1.0, "site_moments_μB": {"La": -0.21, "Nb": 0.03, "Co1": 1.88, "Co2": 1.77, "Co3": 1.73}, "spin_polarisation_at_fermi_level_percent": -48, "list_of_orders": [{"order": "parallel spins", "energy_meV_per_magnetic_atom": 0}, {"order": "spins opposed in none of the Co1–Co3 pairs at 2.37 Å, none of the Co2–Co3 pairs at 2.44 Å and all at 2.53 Å", "energy_meV_per_magnetic_atom": 75}, {"order": "spins opposed in half of the Co1–Co3 pairs at 2.37 Å, half of the Co2–Co3 pairs at 2.44 Å and half at 2.53 Å", "energy_meV_per_magnetic_atom": 81}, {"order": "spins opposed in all of the Co1–Co3 pairs at 2.37 Å, all of the Co2–Co3 pairs at 2.44 Å and all at 2.53 Å", "energy_meV_per_magnetic_atom": 157}]}, "ground_state": {"method": "r²SCAN", "program": "dft", "energy_above_hull_meV_per_atom": 91}, "notes_on_the_results": {"notes": ["By their coarse meshes of k-points, the list's energies can be several meV off.", "The polarisation is averaged over about 0.1 eV, and is negative since it favours the minority spin.", "This is the lowest state found from 12 collinear starts. The list's distances and energies, per Co, are from rougher runs with fewer k-points, on the structure relaxed from parallel spins. With the two compared states relaxed and with the full k-points, the best other state (spins opposed in half of the Co1–Co3 pairs at 2.37 Å, half of Co2–Co3 at 2.44 Å and half at 2.53 Å) lies 57 meV per Co higher. The list leaves out further states, from +84 up.", "The best other state, which lay at +81 meV per Co in the rougher runs, has relaxed into a structure that differs from the ground state's by a strain of up to 2.1% and shifts of up to 0.14 Å. A start with parallel spins that is relaxed from there reaches no clearly lower form."]}}